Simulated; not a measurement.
{"formula": "Li2ZnSiO4", "space_group": "Pmn2_1", "property": "orbital make-up of the electronic states", "method": {"name": "r²SCAN, with Löwdin's projections of the states", "program": "our DFT code", "known_error": "In our tests on 61 crystals, our DFT code and VASP agreed within 0.05 eV on a centre and 1 point on a share nine times in ten, but another choice of orbitals often changes a share by 10 to 60% of itself, and typically moves a centre by 0.1 eV, or by 0.3 for an early metal's d and 0.7 for a metal's p."}, "notes": ["Our DFT code projects the states on free atoms' orbitals, made orthogonal by Löwdin's method, and our own script averages over energy, so counts and shares are approximate.", "A shell's centre is the mean energy of the middle 80% of its filled states, over all its element's atoms, and its marks are the means around their 10% and 90% points. Its count includes its share of the bonds, so a formally empty shell has one too.", "What a shell has below the lowest energy that is counted, as in the 2s bands of N, O and F, is left out, so its count can be short.", "In our tests against measurement (in arXiv:1505.05245 and arXiv:2007.11150), r²SCAN put the d states of Zn and Cd 1.6 to 3.2 eV too high.", "Energies are from the valence-band top, and states are counted down to −12 eV, or −17 for Zn 3d. A shell may have gaps between its marks, so its centre is a mean and needn't be a level. Weight in a distant band can pull a mark far out, and the centre too.", "The shares of the highest filled and the lowest empty state are means over any states that are degenerate with them. Those within 0.3 eV can differ, since a flatter band nearby can outweigh that state.", "The remaining notes are on the crystal's structure and ground state.", "The gap in r²SCAN is typically 20 to 30% too narrow, by our tests."], "caution": "Some of these results are doubtful; see the notes after them.", "values": {"filled_shells": {"Zn 3d": {"electrons_per_atom": 9.9, "centre_eV": -3.83, "lower_mark_eV": -4.8, "upper_mark_eV": -1.4}, "Si 3p": {"electrons_per_atom": 0.9, "centre_eV": -3.79, "lower_mark_eV": -5.0, "upper_mark_eV": -1.9}, "O 2p": {"electrons_per_atom": 5.3, "centre_eV": -2.19, "lower_mark_eV": -5.0, "upper_mark_eV": -0.3}}, "shares_within_0.3_eV_of_the_valence_band_top_percent": {"O 2p": 87, "Zn 3d": 11, "the rest": 2}, "shares_within_0.3_eV_of_the_conduction_band_bottom_percent": {"O 2p": 6, "the rest": 93}, "shares_of_the_highest_filled_state_percent": {"O 2p": 93, "Zn 3d": 6, "the rest": 1}, "shares_of_the_lowest_empty_state_percent": {"O 2p": 4, "the rest": 96}}, "structure": {"cell": {"a": 6.073, "b": 5.366, "c": 4.938}, "sites": [["Li", "4b", 0.2485, 0.1672, 0], ["Zn", "2a", 0, 0.3391, 0.4978], ["Si", "2a", 0, 0.6723, 0.9934], ["O", "2a", 0, 0.3826, 0.0996], ["O", "2a", 0, 0.6738, 0.6625], ["O", "4b", 0.22, 0.8187, 0.1031]], "relaxed_in": "r²SCAN", "starting_structure": "a calculated one from the Materials Cloud three-dimensional crystals database, as copied in the data set Massive Atomic Diversity"}, "ground_state": {"method": "r²SCAN", "program": "our DFT code", "energy_above_hull_meV_per_atom": 0, "magnetic_order": "none"}, "notes_on_the_results": {"notes": ["The rest of the states lies in shells that aren't named, such as most elements' outer s, or in no orbital, as between the atoms. At the conduction-band bottom it is so large that the named shells are a poor description. Most metals' empty p shells aren't projected on, so their neighbours' counts and shares take in part of that weight."]}, "run_times": {"this_property": ["Our DFT code, r²SCAN single point with density of states (16 atoms, 100 k-points, 1,089-point k-mesh for the density of states): 21 s on 16 vCPUs (AMD EPYC)."]}}